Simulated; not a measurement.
{"formula": "Ba3ScB9O18", "space_group": "P6_3/m", "property": "lattice thermal conductivity", "of": {"temperature_K": 300}, "method": {"name": "harmonic phonons by finite displacements in r²SCAN", "program": "Our DFT code for the forces and phonopy 4.13 for the interpolation, with our own scripts for the force constants and sums", "known_error": "In our tests of r²SCAN, 11 of 136 crystals with a measured structure had an imaginary mode, and in 7 crystals whose lowest mode was at 20i to 73i cm⁻¹, VASP's lay within 9 cm⁻¹ of it."}, "notes": ["The remaining notes are on the crystal's structure and ground state.", "The gap in r²SCAN is typically 20 to 30% too narrow, by our tests."], "caution": "Some of these results are doubtful; see the notes after them.", "structure": {"cell": {"a": 7.165, "c": 16.418}, "sites": [["Ba", "2a", 0, 0, 0.25], ["Ba", "4f", "1/3", "2/3", 0.1268], ["Sc", "2b", 0, 0, 0], ["B", "6h", 0.4947, 0.115, 0.25], ["B", "12i", 0.1691, 0.4447, 0.5787], ["O", "6h", 0.0844, 0.4163, 0.25], ["O", "6h", 0.4564, 0.2894, 0.25], ["O", "12i", 0.012, 0.2413, 0.5781], ["O", "12i", 0.1199, 0.6116, 0.5785]], "relaxed_in": "r²SCAN", "starting_structure": "a calculated one from the Materials Project"}, "values": {"conductivity_W_per_m_K": null}, "ground_state": {"method": "r²SCAN", "program": "our DFT code", "energy_above_hull_meV_per_atom": 1, "magnetic_order": "none"}, "notes_on_the_results": {"notes": ["No conductivity was calculated, since the Boltzmann equation needs every phonon to be real.", "There are imaginary modes at 3 of the 4 wavevectors that were calculated. The lowest calculated mode is 36i cm⁻¹ at Γ. It has 83% of its kinetic energy on Ba and 14% on O, and moves the atoms mostly along c. Ba moves furthest. So the crystal would distort at 0 K, unless zero-point motion prevents it. Heat can make such a structure stable, which harmonic phonons can't show."]}, "run_times": {"this_property": ["Our DFT code, r²SCAN single point, 153 runs: from 18 s (62 atoms, 24 k-points) to 2.1 min (124 atoms, 12 k-points) on 16 vCPUs, summing to 2.3 h.", "Our DFT code, r²SCAN DFPT permittivity and Born charges with their ground state (62 atoms, 32 k-points, further k-points of its own for the field's response): 50 s on 16 vCPUs (AMD EPYC).", "phonopy, phonon spectrum and thermal properties from given force constants (62 atoms): 26 s on 4 vCPUs (AMD EPYC).", "phonopy, phonon density of states from given force constants (62 atoms): 8 s on 4 vCPUs (AMD EPYC).", "Together these used 37 vCPU-hours."]}}